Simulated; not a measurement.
{"material": "amorphous Ta₀.₈Ba₀.₂O₂.₂ on 4H-SiC", "family": "amorphous insulators on GaN and silicon carbide", "design": {"channel": "4H-SiC", "host": "Ta", "guest": "Ba", "share": 0.2, "nitrogen": 0}, "what": "one cell of amorphous Ta₀.₈Ba₀.₂O₂.₂", "formula": "Ba6Ta24O66", "method": "Quenched from the melt with the learned potential PET-MAD, which also gave the vibrations, and relaxed with its cell in r²SCAN (our DFT code). The gap with vibrations is from one snapshot, so its difference from the gap at rest is noisy. A gap is at Γ. It passes over one filled level for every 20 anions, and up to as many empty ones that are spread over fewer than ten atoms. The optical permittivity is from r²SCAN in VASP.", "check_against_measurements": {"summary": "Barriers for holes were compared with 18 photoemission values from three groups, mostly of simple oxides on GaN. A change of insulator within one group's values was 0.63 eV off, against 1.03 eV for predicting no change, but among the metal oxides alone it was hardly better than predicting no change. Barriers for electrons failed the same check (1.6 eV off, no better than no change), and oxynitrides, the interface's own dipole and the other properties are unchecked.", "properties": {"barrier for holes": {"bar": "missed, with an error in a change of 0.63 eV, where 0.5 was allowed and predicting no change gives 1.03", "least_change_taken_as_resolved": "0.65 eV"}}, "failed": {"barrier for electrons": "an error in a change of 1.63 eV, against a bar of 0.50 and 1.60 for predicting no change"}}, "known_limit": "Against 12 measured cases on GaN and SiC, ten of this method's conduction edges were within about 0.8 eV, as often high as low. MgO's was about 3 eV too low, and that of an oxide of Al and Ti 1.5 eV too high. So a change in the barrier for electrons between insulators was no better than predicting none.", "caveats": ["By our own rule, a cell is partly crystallised if its cations' strongest Bragg peak is over half a perfect crystal's. Glassy ones have 0.15 to 0.4 of it, and some lie between.", "The hybrid's gaps of these glasses can miss those of real films by about 2 eV either way. Silica's is 9.9 eV against a measured 8.9 (Afanas'ev and Stesmans, 2000), and MgO's barriers on GaN are 2.3 eV for holes and 0.1 for electrons, against a measured 1.2 and 2.8 (Supardan and colleagues, 2019)."], "quench_ps": 14.4, "partly_crystallised": false, "density_g_cm3": 7.191, "optical_permittivity_zz": 3.992, "gap_ev": {"r2scan": 3.921, "hse06": 4.998, "dielectric_dependent_pbe0": 5.771, "dielectric_dependent_pbe0_with_vibrations": 5.411}, "cations": {"Ba": {"anions_around": 7.167, "median_bond_angstrom": 2.785}, "Ta": {"anions_around": 5.917, "median_bond_angstrom": 1.993}}, "largest_force_left_ev_angstrom": 0.046, "structure_from_learned_potential": {"lattice_angstrom": [[11.494, 0.0, 0.0], [0.0, 11.494, 0.0], [0.0, 0.0, 11.494]], "sites_fractional": [["O", 0.6874, 0.7564, 0.4305], ["Ta", 0.8747, 0.5403, 0.171], ["O", 0.5304, 0.9678, 0.3782], ["O", 0.8728, 0.2544, 0.5335], ["Ta", 0.8796, 0.1175, 0.6078], ["O", 0.2912, 0.0358, 0.5389], ["O", 0.9386, 0.8348, 0.3562], ["Ta", 0.3317, 0.5903, 0.0245], ["O", 0.3395, 0.5487, 0.5553], ["O", 0.5087, 0.9191, 0.5851], ["O", 0.4011, 0.3022, 0.9047], ["O", 0.7605, 0.4715, 0.091], ["O", 0.0444, 0.0134, 0.2364], ["O", 0.3431, 0.4884, 0.7855], ["Ta", 0.8924, 0.0233, 0.303], ["Ta", 0.2395, 0.6852, 0.5486], ["O", 0.1832, 0.695, 0.7022], ["O", 0.2439, 0.4093, 0.3826], ["Ta", 0.1312, 0.7815, 0.8395], ["O", 0.4451, 0.6953, 0.7317], ["O", 0.5749, 0.267, 0.1332], ["O", 0.3815, 0.2364, 0.418], ["Ta", 0.747, 0.6443, 0.5618], ["Ta", 0.3852, 0.9305, 0.4495], ["Ta", 0.8129, 0.8144, 0.7721], ["O", 0.2314, 0.6819, 0.9295], ["O", 0.1334, 0.3658, 0.8458], ["O", 0.8527, 0.9464, 0.8876], ["O", 0.2814, 0.1548, 0.7636], ["O", 0.7437, 0.1376, 0.0005], ["O", 0.8011, 0.504, 0.5159], ["O", 0.4788, 0.3793, 0.6192], ["Ta", 0.4916, 0.5286, 0.7003], ["Ba", 0.7184, 0.346, 0.354], ["O", 0.4667, 0.4879, 0.0646], ["Ta", 0.4471, 0.3251, 0.0657], ["O", 0.7469, 0.9449, 0.3537], ["O", 0.9078, 0.9284, 0.6585], ["Ta", 0.3, 0.0534, 0.9117], ["O", 0.821, 0.739, 0.9405], ["O", 0.4599, 0.7055, 0.9785], ["O", 0.7209, 0.8276, 0.6266], ["O", 0.368, 0.7672, 0.4829], ["O", 0.0542, 0.126, 0.6508], ["Ta", 0.0919, 0.3575, 0.0177], ["O", 0.2492, 0.3204, 0.6237], ["O", 0.5, 0.449, 0.3808], ["O", 0.1458, 0.207, 0.4461], ["Ta", 0.9044, 0.85, 0.0231], ["Ta", 0.283, 0.3377, 0.7946], ["Ta", 0.2001, 0.1577, 0.5969], ["O", 0.9873, 0.0435, 0.0256], ["O", 0.404, 0.9284, 0.8529], ["O", 0.2237, 0.9758, 0.0448], ["O", 0.8425, 0.157, 0.765], ["Ba", 0.1437, 0.7898, 0.2388], ["Ta", 0.3875, 0.4012, 0.4794], ["O", 0.3175, 0.9027, 0.3107], ["Ta", 0.4934, 0.7943, 0.8477], ["O", 0.6415, 0.8005, 0.1895], ["Ta", 0.1329, 0.0934, 0.1145], ["Ba", 0.8035, 0.4719, 0.8735], ["O", 0.2472, 0.1082, 0.2358], ["O", 0.9998, 0.4888, 0.053], ["Ta", 0.6487, 0.924, 0.5055], ["Ba", 0.5952, 0.0377, 0.1477], ["O", 0.4179, 0.1036, 0.0038], ["Ba", 0.4991, 0.6569, 0.2925], ["Ta", 0.2545, 0.2519, 0.3169], ["Ta", 0.7738, 0.7803, 0.2717], ["O", 0.9777, 0.7627, 0.7874], ["O", 0.6487, 0.8355, 0.8372], ["O", 0.5892, 0.5966, 0.5808], ["O", 0.1375, 0.8409, 0.5236], ["Ta", 0.9784, 0.855, 0.5194], ["O", 0.9128, 0.7111, 0.5458], ["O", 0.3405, 0.3114, 0.1854], ["Ta", 0.8766, 0.1269, 0.9268], ["O", 0.8354, 0.9242, 0.1608], ["O", 0.8277, 0.1609, 0.2732], ["O", 0.902, 0.7173, 0.1547], ["O", 0.9463, 0.0269, 0.4656], ["Ba", 0.0233, 0.4331, 0.4818], ["O", 0.9516, 0.2753, 0.9565], ["O", 0.9222, 0.4407, 0.2853], ["O", 0.0581, 0.8084, 0.0018], ["O", 0.188, 0.1829, 0.9758], ["O", 0.1799, 0.9311, 0.8223], ["O", 0.7612, 0.6128, 0.2834], ["O", 0.7253, 0.0593, 0.5591], ["O", 0.1023, 0.2685, 0.1602], ["O", 0.3057, 0.6473, 0.167], ["O", 0.2356, 0.4501, 0.0259], ["O", 0.1421, 0.6274, 0.4407], ["O", 0.5938, 0.4954, 0.8117], ["O", 0.7833, 0.649, 0.7277]]}, "structure_after_r2scan": {"lattice_angstrom": [[11.645, 0.071, -0.386], [0.071, 11.017, 0.272], [-0.386, 0.272, 11.22]], "sites_fractional": [["O", 0.707, 0.7083, 0.4098], ["Ta", 0.9167, 0.5091, 0.1617], ["O", 0.5257, 0.0806, 0.4103], ["O", 0.8844, 0.2587, 0.5088], ["Ta", 0.8921, 0.1235, 0.6026], ["O", 0.2905, 0.0305, 0.54], ["O", 0.9093, 0.818, 0.3632], ["Ta", 0.3531, 0.5738, 0.0184], ["O", 0.3422, 0.589, 0.5467], ["O", 0.5035, 0.8739, 0.4917], ["O", 0.4418, 0.301, 0.8866], ["O", 0.8116, 0.4102, 0.0937], ["O", 0.0495, 0.9845, 0.2535], ["O", 0.3459, 0.5288, 0.8138], ["Ta", 0.8894, 0.007, 0.2896], ["Ta", 0.2249, 0.7268, 0.5396], ["O", 0.1831, 0.6984, 0.7048], ["O", 0.2473, 0.4333, 0.3761], ["Ta", 0.1283, 0.7628, 0.846], ["O", 0.4108, 0.7602, 0.7046], ["O", 0.5806, 0.2511, 0.1313], ["O", 0.3523, 0.2409, 0.4592], ["Ta", 0.744, 0.629, 0.5666], ["Ta", 0.3893, 0.982, 0.394], ["Ta", 0.8029, 0.812, 0.7702], ["O", 0.2064, 0.6452, 0.9496], ["O", 0.1444, 0.3737, 0.8259], ["O", 0.8552, 0.9522, 0.8856], ["O", 0.2812, 0.1555, 0.7761], ["O", 0.7379, 0.1591, 0.9703], ["O", 0.7828, 0.4783, 0.5309], ["O", 0.4501, 0.4092, 0.667], ["Ta", 0.4642, 0.587, 0.6914], ["Ba", 0.7165, 0.3352, 0.333], ["O", 0.486, 0.466, 0.0461], ["Ta", 0.4362, 0.2921, 0.0725], ["O", 0.7216, 0.9541, 0.3451], ["O", 0.8994, 0.9293, 0.6652], ["Ta", 0.289, 0.0457, 0.916], ["O", 0.8143, 0.7406, 0.9437], ["O", 0.4403, 0.7175, 0.9814], ["O", 0.7195, 0.8351, 0.5999], ["O", 0.2955, 0.8217, 0.4193], ["O", 0.0651, 0.12, 0.6396], ["Ta", 0.1079, 0.3434, 0.9873], ["O", 0.2472, 0.3384, 0.6282], ["O", 0.499, 0.4401, 0.4116], ["O", 0.1326, 0.2247, 0.4419], ["Ta", 0.91, 0.8443, 0.0266], ["Ta", 0.3113, 0.3635, 0.7956], ["Ta", 0.2103, 0.1612, 0.5901], ["O", 0.9845, 0.0406, 0.045], ["O", 0.4263, 0.9483, 0.886], ["O", 0.2317, 0.9617, 0.0749], ["O", 0.8651, 0.1752, 0.758], ["Ba", 0.1596, 0.7402, 0.2215], ["Ta", 0.3777, 0.4064, 0.4957], ["O", 0.4229, 0.9185, 0.2546], ["Ta", 0.4979, 0.7994, 0.8452], ["O", 0.6402, 0.7682, 0.1788], ["Ta", 0.1396, 0.0737, 0.1401], ["Ba", 0.6698, 0.4005, 0.9219], ["O", 0.2556, 0.0909, 0.2856], ["O", 0.0449, 0.4817, 0.0545], ["Ta", 0.6453, 0.9646, 0.4849], ["Ba", 0.5912, 0.0072, 0.1172], ["O", 0.3929, 0.1261, 0.0318], ["Ba", 0.4877, 0.6837, 0.3343], ["Ta", 0.2322, 0.2738, 0.3145], ["Ta", 0.7771, 0.7354, 0.2604], ["O", 0.9738, 0.7544, 0.7957], ["O", 0.6454, 0.8573, 0.8211], ["O", 0.5785, 0.6077, 0.5828], ["O", 0.1086, 0.8624, 0.546], ["Ta", 0.9542, 0.8438, 0.5308], ["O", 0.9108, 0.6834, 0.5654], ["O", 0.3603, 0.3, 0.2163], ["Ta", 0.8777, 0.1292, 0.9235], ["O", 0.8241, 0.9053, 0.1566], ["O", 0.8368, 0.1547, 0.2454], ["O", 0.9227, 0.6977, 0.1563], ["O", 0.9242, 0.0188, 0.4602], ["Ba", 0.0184, 0.4465, 0.5239], ["O", 0.9614, 0.2768, 0.9532], ["O", 0.9821, 0.435, 0.2955], ["O", 0.0623, 0.8083, 0.0078], ["O", 0.1688, 0.1635, 0.9787], ["O", 0.1953, 0.919, 0.8421], ["O", 0.782, 0.5654, 0.2555], ["O", 0.7249, 0.0849, 0.5685], ["O", 0.128, 0.2574, 0.1684], ["O", 0.3292, 0.6057, 0.1709], ["O", 0.2788, 0.3974, 0.0022], ["O", 0.1271, 0.6462, 0.4449], ["O", 0.5599, 0.6223, 0.824], ["O", 0.7709, 0.6466, 0.7386]]}, "run_times": ["r²SCAN and HSE06 on the channel's crystal in our DFT code (8 atoms): 8 s on 16 vCPUs (Intel Xeon).", "melt, quench and vibrations of the glass with PET-MAD, 6 runs (96 atoms): 2,279 to 2,693 s each on 4 vCPUs (AMD EPYC).", "r²SCAN relaxation of the glass in our DFT code, 6 runs (96 atoms): 522 to 779 s each on 16 vCPUs (AMD EPYC, Intel Xeon).", "levels of the glass in our DFT code, once with HSE06 and twice with dielectric-dependent PBE0, 6 runs (96 atoms): 203 to 395 s each on 16 vCPUs (AMD EPYC).", "melt and quench of the insulator on the channel with PET-MAD, 10 runs (276 atoms): 1,232 to 2,507 s each on 16 vCPUs (AMD EPYC).", "r²SCAN relaxation of the stack in our DFT code, 10 runs (372 atoms): 193 to 545 s each on 16 vCPUs (AMD EPYC, Intel Xeon)."]}